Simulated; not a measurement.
{"material": "amorphous Al₂₉Hf₂₇Sr₂₇Si₁₇ oxynitride with 19% N", "family": "amorphous high-κ oxides", "design": {"base": "Hf", "second": "Al", "second_percent": 29, "third": "Sr", "third_percent": 27, "fourth": "Si", "fourth_percent": 17, "nitrogen": 19}, "nominal_atomic_percent": {"Al": 11.85, "Hf": 11.03, "N": 11.24, "O": 47.9, "Si": 6.95, "Sr": 11.03}, "method": "One cell of this glass, which learned potentials quenched from the melt and DFT then relaxed. One cell's values scatter about the glass's. Springs kept the hot anions from pairing. So fast a quench leaves more disorder than a real glass has, and the composition may really crystallise or unmix. VASP then calculated the cells in r²SCAN+rVV10 at one k-point, without spin. A cell counts as relaxed if no force is over 0.15 eV/Å. A learned potential proposes how the ions follow a strain or a field, and directions in which it slides are pinned. That can leave one cell's modulus a fifth too high. The moduli are Voigt's averages, an upper bound. Neighbours are counted within 1.32 times the cation's usual distance to its three nearest anions, and their means are over the cations. The mean bond length averages each kind of bond's median. The formation energy is from the elements' crystals and molecules, whose runs had their own cutoff and k-meshes, with no correction. The electrons' responses are plain r²SCAN's. The spectrum is of independent electrons on a finer mesh, with the empty bands raised by HSE06's shift. Tauc's line is fitted where α is 30,000 to 200,000 per cm, and no gap is given where it ends well below the cells' lowest transitions. The index is at 633 nm, from ε∞ in a finite field, with that spectrum's dispersion.", "check_against_measurements": {"summary": "Against measurements on dense films and bulk glasses of oxides and oxynitrides, this method's mean error, and its root-mean-square error in a change, were: density 1% low and 5% (45 cases); Young's modulus 18% low and 21% (29 cases); index 1% high and 3% (34 cases); dielectric constant κ 3% low and 37% (76 cases); Tauc gap 13% low and 23% (31 cases, and 1 with no value). Over amorphous materials of all sorts, they were 1% high and 2% for 50 bond lengths, and 1% high and 13% for 53 coordination numbers. No formation energy or thermal conductivity was compared.", "properties": {"density": {"bar": "met", "least_change_taken_as_resolved": "12%"}, "Young's modulus": {"bar": "missed, with an error in a change of 21% (23% among films), against a bar of 11% and 64% for predicting no change", "least_change_taken_as_resolved": "26%"}, "refractive index": {"bar": "missed, with an error in a change of 4.1% among films, against a bar of 3.5% and 19% for predicting no change", "least_change_taken_as_resolved": "7%"}, "dielectric constant κ": {"bar": "missed, with an error in a change of 37% (45% among films), against a bar of 15% and 90% for predicting no change", "least_change_taken_as_resolved": "57%"}, "Tauc gap": {"bar": "missed, with an error in a change of 23%, against a bar of 9% and 39% for predicting no change", "least_change_taken_as_resolved": "26%"}, "mean bond length": {"bar": "missed, with an error in a change of 2.7% among films, against a bar of 2% and 22% for predicting no change", "least_change_taken_as_resolved": "4%"}, "mean coordination number": {"bar": "missed, with an error in a change of 13% (15% among films), against a bar of 10% and 69% for predicting no change", "least_change_taken_as_resolved": "17%"}}}, "atoms_in_the_cell": {"Al": 13, "Hf": 11, "N": 11, "O": 48, "Si": 6, "Sr": 11}, "density_g_per_cm3": 5.349, "youngs_modulus_gpa": 108.69, "mean_coordination": 5.293, "mean_bond_length_angstrom": 2.15, "formation_energy_ev_per_atom": -2.975, "bulk_modulus_gpa": 99.764, "shear_modulus_gpa": 41.22, "failures": [], "structure_from_the_learned_potential": {"cubic_cell_side_angstrom": 11.072, "positions_angstrom": {"Al": [[2.289, 4.268, 4.614], [2.693, 3.477, 1.769], [7.156, 8.646, 8.568], [1.384, 7.916, 0.724], [5.114, 1.198, 1.66], [3.57, 6.348, 2.729], [0.072, 2.592, 3.899], [9.504, 4.278, 0.54], [10.663, 10.066, 0.113], [8.359, 4.656, 3.677], [10.991, 7.647, 5.78], [7.587, 6.413, 9.835], [6.637, 7.746, 3.185]], "Hf": [[5.123, 4.229, 5.188], [5.333, 10.468, 4.757], [2.036, 10.026, 9.025], [10.898, 1.437, 7.242], [2.98, 2.403, 10.195], [10.646, 10.185, 3.244], [4.449, 1.788, 7.729], [7.455, 9.698, 0.25], [10.346, 7.571, 9.218], [8.306, 10.123, 5.378], [5.465, 4.936, 8.321]], "N": [[8.299, 8.241, 9.997], [9.047, 10.98, 0.136], [6.631, 8.885, 4.631], [1.963, 3.956, 0.071], [9.811, 3.77, 4.417], [0.073, 9.031, 1.545], [5.758, 11.072, 0.377], [5.501, 3.282, 6.954], [0.63, 6.676, 10.482], [3.541, 0.329, 9.645], [10.127, 3.812, 7.217]], "O": [[10.214, 4.237, 9.857], [3.447, 1.914, 1.228], [0.068, 9.39, 9.637], [3.666, 5.663, 8.417], [2.473, 8.995, 10.955], [2.477, 2.536, 8.258], [4.712, 3.114, 9.625], [7.968, 9.124, 7.138], [7.811, 6.373, 3.578], [9.988, 6.183, 5.553], [6.272, 2.438, 1.614], [3.626, 9.275, 5.053], [4.49, 0.395, 6.351], [5.499, 5.799, 6.316], [2.885, 8.142, 2.768], [8.981, 6.082, 8.495], [1.49, 7.768, 5.019], [3.375, 5.671, 4.441], [4.619, 0.266, 3.096], [3.111, 8.692, 8.277], [8.45, 5.671, 0.095], [0.612, 2.094, 5.506], [10.876, 1.104, 3.007], [8.479, 4.132, 2.049], [8.742, 10.501, 3.388], [9.433, 2.473, 0.445], [0.483, 0.615, 11.014], [1.56, 3.403, 3.194], [7.422, 8.495, 1.77], [7.725, 3.896, 8.59], [0.199, 7.519, 7.502], [10.131, 8.979, 4.946], [6.922, 3.867, 4.401], [6.496, 7.009, 8.359], [3.454, 3.081, 5.135], [9.435, 0.562, 6.313], [5.999, 5.573, 10.241], [5.239, 6.907, 2.536], [1.578, 10.158, 3.787], [3.91, 4.6, 2.234], [1.079, 4.813, 5.744], [1.231, 0.051, 7.496], [9.95, 1.516, 9.066], [5.853, 9.421, 9.53], [2.13, 6.364, 1.386], [5.978, 0.816, 8.753], [10.884, 5.032, 1.388], [6.961, 0.548, 5.128]], "Si": [[10.039, 1.252, 10.654], [2.384, 8.784, 4.146], [5.18, 10.934, 9.856], [9.276, 4.427, 8.559], [10.505, 4.611, 5.739], [1.096, 5.373, 0.46]], "Sr": [[2.614, 10.656, 1.53], [9.425, 7.044, 1.798], [1.381, 4.785, 8.372], [4.162, 7.416, 10.073], [2.48, 0.794, 5.208], [3.531, 7.237, 6.475], [7.823, 2.482, 6.371], [7.056, 2.296, 10.339], [7.652, 6.873, 6.101], [6.199, 4.867, 1.47], [8.301, 1.702, 2.66]]}}, "structure_relaxed_by_dft": {"cubic_cell_side_angstrom": 11.069, "positions_angstrom": {"Al": [[2.292, 4.257, 4.618], [2.692, 3.477, 1.768], [7.183, 8.642, 8.569], [1.397, 7.918, 0.737], [5.105, 1.211, 1.658], [3.563, 6.341, 2.727], [0.077, 2.585, 3.887], [9.506, 4.27, 0.544], [10.648, 10.062, 0.096], [8.364, 4.653, 3.685], [10.99, 7.634, 5.779], [7.591, 6.402, 9.829], [6.628, 7.751, 3.191]], "Hf": [[5.119, 4.218, 5.186], [5.338, 10.468, 4.752], [2.048, 10.018, 9.02], [10.904, 1.45, 7.241], [2.971, 2.412, 10.189], [10.63, 10.174, 3.235], [4.427, 1.785, 7.73], [7.434, 9.696, 0.238], [10.344, 7.576, 9.213], [8.317, 10.117, 5.38], [5.473, 4.934, 8.315]], "N": [[8.317, 8.231, 10.003], [9.033, 10.973, 0.121], [6.627, 8.873, 4.66], [1.968, 3.964, 0.069], [9.819, 3.768, 4.412], [0.073, 9.038, 1.535], [5.756, 0.018, 0.377], [5.49, 3.28, 6.956], [0.626, 6.688, 10.497], [3.548, 0.341, 9.625], [10.123, 3.801, 7.216]], "O": [[10.214, 4.229, 9.86], [3.442, 1.916, 1.213], [0.072, 9.389, 9.621], [3.666, 5.675, 8.42], [2.472, 9.005, 10.945], [2.437, 2.544, 8.259], [4.708, 3.115, 9.599], [8.013, 9.105, 7.142], [7.804, 6.37, 3.57], [9.981, 6.173, 5.565], [6.264, 2.454, 1.612], [3.622, 9.279, 5.041], [4.504, 0.389, 6.356], [5.502, 5.786, 6.319], [2.865, 8.144, 2.752], [8.993, 6.083, 8.489], [1.488, 7.753, 5.014], [3.382, 5.658, 4.445], [4.613, 0.264, 3.088], [3.155, 8.702, 8.277], [8.446, 5.654, 0.09], [0.616, 2.095, 5.499], [10.863, 1.096, 3.001], [8.479, 4.134, 2.055], [8.722, 10.49, 3.381], [9.411, 2.468, 0.444], [0.473, 0.617, 10.995], [1.566, 3.395, 3.192], [7.396, 8.494, 1.758], [7.711, 3.92, 8.59], [0.216, 7.514, 7.502], [10.127, 8.964, 4.934], [6.933, 3.867, 4.423], [6.498, 7.012, 8.36], [3.457, 3.058, 5.125], [9.45, 0.557, 6.306], [5.999, 5.571, 10.242], [5.228, 6.914, 2.548], [1.557, 10.15, 3.79], [3.912, 4.598, 2.232], [1.084, 4.806, 5.752], [1.24, 0.056, 7.495], [9.92, 1.521, 9.051], [5.897, 9.438, 9.541], [2.135, 6.358, 1.392], [5.988, 0.833, 8.743], [10.886, 5.02, 1.394], [6.966, 0.543, 5.126]], "Si": [[10.018, 1.249, 10.642], [2.376, 8.778, 4.14], [5.186, 10.948, 9.85], [9.278, 4.427, 8.556], [10.506, 4.6, 5.738], [1.097, 5.374, 0.463]], "Sr": [[2.587, 10.671, 1.535], [9.415, 7.036, 1.795], [1.379, 4.809, 8.374], [4.192, 7.423, 10.073], [2.471, 0.767, 5.229], [3.544, 7.238, 6.476], [7.797, 2.446, 6.415], [7.048, 2.319, 10.342], [7.64, 6.876, 6.091], [6.206, 4.886, 1.479], [8.287, 1.708, 2.667]]}}, "run_times": ["melt and quench on the learned potential PET-MAD-S 1.6 (with VASP's single points, to correct its pressure), 6 runs (98 to 103 atoms): 6,196 to 9,112 s each on 4 vCPUs (AMD EPYC).", "r²SCAN+rVV10 relaxation in VASP, 6 runs (98 to 103 atoms): 316 to 1,858 s each on 16 vCPUs (AMD EPYC, Intel Xeon).", "r²SCAN response to a field in VASP, 4 runs (98 to 103 atoms): 1,128 to 1,622 s each on 16 vCPUs (AMD EPYC, Intel Xeon).", "r²SCAN+rVV10 force constants in VASP, 4 runs (98 to 103 atoms): 530 to 865 s each on 16 vCPUs (AMD EPYC, Intel Xeon).", "r²SCAN+rVV10 elastic constants in VASP, 6 runs (98 to 103 atoms): 938 to 2,580 s each on 16 vCPUs (AMD EPYC, Intel Xeon).", "HSE06 levels in VASP, 4 runs (98 to 103 atoms): 199 to 314 s each on 16 vCPUs (AMD EPYC, Intel Xeon).", "r²SCAN optical spectrum in VASP, 4 runs (98 to 103 atoms): 519 to 865 s each on 16 vCPUs (AMD EPYC, Intel Xeon)."]}